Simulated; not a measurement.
{"formula": "LiUN2", "space_group": "I4_1/amd", "property": "Bader charges", "method": {"name": "r²SCAN, with Bader's analysis of the density", "program": "our DFT code", "known_error": "In our tests on over 100 crystals, our DFT code's and VASP's mean charges of an element differed by 0.01 e in the median, and by about 0.3 e at most, in perchlorates, where our DFT code's match a calculation with all the electrons."}, "notes": ["A Bader charge is not an oxidation state: in a salt it's usually smaller, and in an alloy it also counts how the atoms share the space.", "Our own script averages the atoms' charges, and gives any maximum of the density on a bond between two like atoms of a non-metal or metalloid to those atoms.", "The values leave out spin–orbit coupling.", "The remaining notes are on the crystal's structure and ground state.", "A partly filled 5f shell has several states in r²SCAN, and a calculation can end in one that is up to 0.1 eV per atom above the lowest, with another gap and another ranking of the magnetic orders. In our tests against measurement, r²SCAN bound U₂N₃ too strongly, by 0.12 to 0.15 eV per atom, though it had UN's formation energy right.", "The ground state's moments on uranium are the spins alone, without the orbital moments that spin–orbit coupling brings. The real moments on uranium, and their order, may be quite different, or they may vanish.", "r²SCAN puts the filled 5f levels of uranium too high and the empty ones too low, so the real gap may be much wider than r²SCAN's.", "With spin–orbit coupling a gap in r²SCAN is usually too narrow, so it needn't be nearer the real one than the gap without.", "r²SCAN can choose the wrong magnetic order, or give one to a crystal that really has none."], "values": {"mean_charges_e": {"Li": 0.88, "U": 2.4, "N": -1.64}, "mean_basin_volumes_Å3": {"Li": 3.6, "U": 16.5, "N": 16.7}}, "structure": {"origin_choice": 2, "cell": {"a": 4.39, "c": 11.083}, "sites": [["Li", "4a", 0, 0.75, 0.125], ["U", "4b", 0, 0.25, 0.375], ["N", "8e", 0, 0.25, 0.167]], "relaxed_in": "r²SCAN", "starting_structure": "a measured one from the Crystallography Open Database"}, "ground_state": {"method": "r²SCAN", "program": "our DFT code", "energy_above_hull_meV_per_atom": 0, "magnetic_order": "antiferromagnetic"}, "run_times": {"this_property": ["Our DFT code, r²SCAN single point with Bader charges (8 atoms, 400 k-points, spin-polarised): 50 s on 4 vCPUs (AMD EPYC)."]}}